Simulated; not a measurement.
{"formula": "La2MgAg4Al3", "space_group": "P-4m2", "property": "magnetic ground state among collinear orders", "method": {"name": "r²SCAN", "program": "dft", "known_error": "On metals with no moment on V to Ni or in an f shell in our tests, it told rightly whether a magnet has a net moment or is an antiferromagnet in 4 of 7, gave moments to 7 of 18 that have no magnetic order, and made weak magnets' moments several times too large. Its competing phases and elements may have used any of our builds. Put on one zero, their energies agreed within 0.13 meV per atom in nine of ten, but about one magnetic run in fifty ended in another state."}, "notes": ["The moments are spins alone, and a site's is that within a sphere whose radius is about 0.4 of its atom's shortest bond.", "The polarisation is averaged over about 0.1 eV.", "This is the lowest state found from seven collinear starts."], "caution": "Some of these results are doubtful; see the notes after them.", "values": {"magnetic_order": "ferromagnetic", "kind_of_order_is_decided_in_this_method": false, "net_moment_μB_per_formula_unit": 0.35, "magnetisation_T": 0.019, "site_moments_μB": {"La": 0.04}, "spin_polarisation_at_fermi_level_percent": 8}, "structure": {"cell": {"a": 4.554, "c": 10.593}, "sites": [["La", "2g", 0, 0.5, 0.2599], ["Mg", "1a", 0, 0, 0], ["Ag", "1c", 0.5, 0.5, 0.5], ["Ag", "1d", 0, 0, 0.5], ["Ag", "2g", 0, 0.5, 0.8675], ["Al", "1b", 0.5, 0.5, 0], ["Al", "2g", 0, 0.5, 0.628]], "relaxed_in": "r²SCAN", "starting_structure": "a calculated one from the Alexandria database"}, "ground_state": {"method": "r²SCAN", "program": "dft", "energy_above_hull_meV_per_atom": 42}, "notes_on_the_results": {"notes": ["Its moments are too faint for the states to be ranked, so the kind of order isn't decided.", "DFT often gives a metal weak moments that the real one lacks, so this one's may not be real."]}}